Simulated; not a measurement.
{"material": "amorphous SiO₂/largely crystalline HfO₂ with an oxide layer of 75% La and 25% Al", "family": "dipole layers between amorphous silica and largely crystalline hafnia", "design": {"dopant": "La", "codopant": "Al", "share": 25}, "added_cations_1e14_per_cm2": {"Al": 1.81, "La": 5.44}, "method": "Learned potentials made this structure. NEP89 quenched the two films, and PET-MAD relaxed them, and then, with every mass set to 25 u, melted the middle of the stack at 5000 K, held it at 3200 K for 4.5 ps, cooled it to 1400 K in 9 ps and then to 100 K, and relaxed it. r²SCAN at 500 eV (PAW, Γ point, dipole correction) then relaxed it for up to 12 steps, towards 0.12 eV/Å. Atoms tagged 0 stayed where the potentials put them, and those tagged 2 moved as one body. The undoped stacks' and crystalline oxides' values were calculated beforehand in the DFT code, with the same PAW files. A threshold shift is the vacuum step of a blank, which is the same stack with a layer of HfO₂, less this stack's.", "check_against_measurements": "This method missed its check: for six elements, differences between mean shifts were 0.32 V off, where 0.25 was allowed and predicting no change gives 0.44. That supports a large change's direction, and not its size. The other quantities are unchecked. Measured with Al alone, in other stacks: +40 mV for each 10¹⁴/cm² (Suarez-Segovia et al., IEEE Electron Device Letters), and +0.12 V for 0.56 nm of its oxide (Zheng et al., IEEE Transactions on Electron Devices, 2022).", "limits": "There is no silicon channel, gate metal or fixed charge, and the layer was put at the interface by hand. The potentials have no explicit long-range electrostatics. PET-MAD's energies favour large dipoles more than r²SCAN's do, so it probably exaggerates differences between layers. The slab's free faces can set its gap. The melt's height is fixed by an assumed volume for each oxide, which the added thickness mostly repeats.", "note": "This is one small glass. Its step scatters from glass to glass by 0.6 to 1.2 V, depending on the layer, so only the mean of many is a prediction. A state's shares are as the DFT code divides it among the atoms, and another division would give other shares.", "zero_of_the_shifts": "The blank only adds HfO₂ to HfO₂, which should shift nothing, yet its vacuum step lies 0.26 ± 0.05 V from that of the stack with no layer, for an unknown cause. So the zero of these shifts is unsure by about that much, and those from the blank were mostly more negative than the measured ones.", "threshold_shift_of_all_cells_V": {"mean": -0.486, "standard_error": 0.073, "cells": 128, "mean_from_the_stack_with_no_layer": -0.221}, "r2SCAN": {"vacuum_step_hafnia_less_silica_eV": -0.355, "slab_gap_eV": 4.324, "highest_filled_state_shares": {"O": 0.96, "Si": 0.0, "Hf": 0.04, "La": 0.0, "Al": 0.0}, "lowest_empty_state_shares": {"O": 0.52, "Si": 0.06, "Hf": 0.13, "La": 0.29, "Al": 0.01}, "threshold_shift_V": -1.573, "largest_force_left_eV_per_angstrom": 0.113, "dopants": {"Al": {"effective_coordination_number": 3.98, "oxygen_bond_angstrom": 1.756, "share_of_its_oxygens_on_Si": 0.43, "share_of_its_oxygens_on_Hf": 0.57}, "La": {"effective_coordination_number": 5.22, "oxygen_bond_angstrom": 2.434, "share_of_its_oxygens_on_Si": 0.5, "share_of_its_oxygens_on_Hf": 0.54}}, "Si_O_Si_bridges": 39, "oxygens_on_one_Si": 18, "O_O_bonds": 0}, "structure_from_the_learned_potentials": {"cell_angstrom": [10.5, 10.5, 29.0], "elements": "O O O O Si O O Si Si Si O O Si O O O O Si Si O O O O O Si Si O Si O O O O O Si Si Si O Si Si Si Si O O O O O O Si O O O O O O O O O O Si Si Si O O Si O O Si O O O Si O O O O O Hf O O Hf O O O O Hf O O O O O O O Hf O Hf O Hf O O Hf O O Hf Hf Hf Hf O Hf Hf O O Hf O O Hf O O O O O O Hf Hf O Hf O O O O O Hf Hf Hf O O Hf O Hf O O Hf O O O La Al O La O O O O O O La O O La Al La O O O La", "tags": "10110100000110001001000101100101011111111000110110010101111011101001000121111222212212211111221112221112111221121212212121112112121222221221122211111111111111111111", "positions_angstrom": [[3.084, 7.285, 9.537], [8.428, 9.501, 7.406], [1.104, 2.636, 9.695], [1.816, 5.31, 13.367], [6.46, 1.243, 5.93], [10.023, 6.424, 12.513], [7.334, 5.438, 5.647], [0.918, 10.482, 6.444], [5.293, 10.36, 8.175], [8.407, 6.592, 6.105], [3.147, 2.494, 6.013], [2.147, 7.344, 15.503], [7.006, 7.726, 11.028], [2.041, 4.934, 5.983], [6.105, 4.55, 7.897], [6.341, 0.931, 7.522], [5.214, 0.125, 9.787], [0.314, 2.493, 8.257], [7.405, 8.448, 8.102], [1.908, 10.119, 10.237], [0.814, 1.424, 7.167], [8.409, 8.034, 5.275], [5.873, 8.886, 7.713], [4.727, 5.267, 10.049], [0.693, 5.272, 6.851], [5.458, 2.71, 13.209], [6.552, 2.391, 14.403], [3.574, 0.929, 6.058], [9.287, 2.164, 8.65], [5.29, 2.746, 9.68], [3.861, 0.274, 7.534], [3.934, 2.818, 13.826], [2.281, 0.068, 5.546], [0.775, 9.554, 9.284], [8.678, 9.718, 15.465], [0.762, 5.439, 12.194], [3.635, 6.78, 12.018], [1.537, 6.762, 9.513], [9.037, 1.181, 9.938], [9.037, 5.524, 16.406], [2.511, 1.992, 13.748], [7.872, 6.982, 7.597], [10.147, 10.115, 5.496], [5.003, 0.852, 5.26], [7.392, 6.186, 11.224], [0.505, 8.0, 9.811], [0.218, 3.897, 7.516], [5.877, 1.472, 10.477], [1.871, 2.183, 12.227], [9.927, 5.966, 6.08], [1.153, 6.205, 8.079], [5.393, 7.852, 10.636], [7.592, 0.254, 5.27], [2.917, 0.425, 13.851], [3.555, 4.084, 8.024], [7.477, 1.236, 10.32], [3.113, 2.418, 18.131], [6.027, 4.007, 12.5], [0.643, 2.605, 11.279], [6.264, 4.364, 6.265], [4.239, 6.7, 10.555], [9.8, 10.254, 9.665], [10.494, 3.978, 11.908], [4.898, 4.13, 8.937], [9.818, 1.644, 11.309], [6.743, 2.852, 5.815], [3.355, 4.049, 6.398], [1.401, 2.24, 14.893], [0.94, 9.397, 7.648], [4.732, 4.597, 5.71], [8.635, 9.6, 5.797], [7.658, 8.451, 9.692], [4.383, 9.547, 21.925], [8.25, 7.697, 19.937], [8.335, 0.937, 20.093], [3.041, 0.649, 20.064], [9.39, 7.95, 18.215], [7.152, 0.8, 23.684], [1.854, 9.545, 21.718], [0.612, 2.547, 23.307], [7.152, 7.803, 23.696], [2.722, 6.36, 17.983], [7.151, 4.296, 23.69], [4.708, 4.301, 23.733], [4.214, 0.707, 18.37], [4.708, 7.795, 23.736], [4.387, 2.549, 21.92], [10.382, 6.47, 16.816], [1.627, 8.665, 13.05], [8.127, 4.335, 20.123], [0.56, 4.35, 19.333], [0.206, 9.588, 17.872], [5.857, 2.548, 23.313], [9.63, 9.546, 21.927], [3.332, 6.588, 14.016], [5.28, 1.69, 16.887], [7.048, 2.653, 19.62], [4.71, 0.8, 23.736], [7.103, 6.056, 21.735], [5.855, 9.547, 23.316], [5.841, 4.191, 19.012], [2.993, 7.866, 20.11], [1.571, 9.543, 19.549], [0.606, 6.048, 23.309], [1.646, 2.642, 19.499], [7.024, 1.428, 16.062], [4.67, 5.675, 15.121], [3.269, 7.797, 22.204], [5.851, 6.048, 23.316], [2.926, 9.539, 17.97], [8.019, 5.866, 15.163], [8.516, 7.799, 22.218], [0.528, 0.821, 19.78], [7.101, 9.549, 21.731], [6.92, 5.942, 19.46], [4.386, 6.049, 21.916], [9.964, 4.301, 23.738], [8.622, 8.309, 16.239], [1.905, 7.8, 23.682], [5.73, 7.718, 19.908], [9.632, 6.051, 21.923], [1.668, 5.885, 19.715], [6.788, 9.555, 19.657], [0.457, 2.211, 17.674], [3.272, 4.298, 22.201], [8.21, 9.661, 18.317], [8.236, 6.01, 17.813], [1.858, 2.55, 21.718], [7.878, 2.181, 17.82], [1.905, 4.294, 23.676], [4.251, 7.848, 18.526], [3.274, 0.798, 22.202], [8.52, 4.3, 22.216], [9.965, 0.799, 23.736], [9.634, 2.551, 21.924], [0.61, 9.545, 23.308], [9.069, 0.629, 16.213], [8.522, 0.799, 22.213], [1.905, 0.795, 23.672], [2.995, 4.331, 20.101], [9.548, 0.839, 18.328], [1.856, 6.054, 21.723], [9.963, 7.796, 23.74], [7.107, 2.553, 21.729], [6.23, 7.542, 15.515], [0.71, 3.206, 16.23], [1.944, 4.459, 16.373], [1.547, 9.569, 15.209], [5.406, 1.474, 12.041], [5.444, 9.443, 18.015], [5.77, 0.928, 19.647], [4.443, 8.28, 14.147], [7.08, 10.063, 15.209], [7.552, 8.56, 12.291], [9.924, 8.719, 12.139], [0.497, 7.639, 19.465], [1.369, 5.698, 10.696], [4.29, 4.289, 17.143], [1.596, 6.135, 16.604], [8.063, 4.912, 12.898], [9.66, 4.079, 16.028], [9.78, 9.593, 14.286], [5.504, 6.5, 17.661], [3.473, 9.477, 12.043]]}, "structure_after_r2SCAN": {"cell_angstrom": [10.5, 10.5, 29.0], "elements": "O O O O Si O O Si Si Si O O Si O O O O Si Si O O O O O Si Si O Si O O O O O Si Si Si O Si Si Si Si O O O O O O Si O O O O O O O O O O Si Si Si O O Si O O Si O O O Si O O O O O Hf O O Hf O O O O Hf O O O O O O O Hf O Hf O Hf O O Hf O O Hf Hf Hf Hf O Hf Hf O O Hf O O Hf O O O O O O Hf Hf O Hf O O O O O Hf Hf Hf O O Hf O Hf O O Hf O O O La Al O La O O O O O O La O O La Al La O O O La", "tags": "10110100000110001001000101100101011111111000110110010101111011101001000121111222212212211111221112221112111221121212212121112112121222221221122211111111111111111111", "positions_angstrom": [[3.076, 7.307, 9.407], [8.428, 9.501, 7.406], [1.123, 2.625, 9.664], [1.77, 5.306, 13.26], [6.46, 1.243, 5.93], [9.958, 6.365, 12.44], [7.334, 5.438, 5.647], [0.918, 10.482, 6.444], [5.293, 10.36, 8.175], [8.407, 6.592, 6.105], [3.147, 2.494, 6.013], [1.891, 7.473, 15.316], [6.992, 7.608, 10.93], [2.041, 4.934, 5.983], [6.105, 4.55, 7.897], [6.341, 0.931, 7.522], [5.212, 0.119, 9.785], [0.314, 2.493, 8.257], [7.405, 8.448, 8.102], [1.896, 10.194, 10.171], [0.814, 1.424, 7.167], [8.409, 8.034, 5.275], [5.873, 8.886, 7.713], [4.647, 5.262, 10.034], [0.693, 5.272, 6.851], [5.318, 2.851, 13.068], [6.472, 2.625, 14.218], [3.574, 0.929, 6.058], [9.287, 2.164, 8.65], [5.294, 2.734, 9.633], [3.861, 0.274, 7.534], [3.825, 2.912, 13.759], [2.281, 0.068, 5.546], [0.763, 9.576, 9.267], [8.448, 9.854, 15.122], [0.7, 5.402, 12.103], [3.53, 6.921, 11.88], [1.537, 6.79, 9.487], [9.021, 1.168, 9.921], [8.765, 5.579, 16.1], [2.433, 2.034, 13.68], [7.872, 6.982, 7.597], [10.147, 10.115, 5.496], [5.003, 0.852, 5.26], [7.423, 6.072, 10.914], [0.516, 8.026, 9.801], [0.218, 3.897, 7.516], [5.86, 1.477, 10.458], [1.895, 2.137, 12.122], [9.927, 5.966, 6.08], [1.153, 6.205, 8.079], [5.408, 7.807, 10.511], [7.592, 0.254, 5.27], [2.878, 0.492, 13.88], [3.555, 4.084, 8.024], [7.465, 1.24, 10.335], [2.773, 2.471, 17.779], [5.831, 4.116, 12.282], [0.638, 2.568, 11.228], [6.264, 4.364, 6.265], [4.197, 6.734, 10.458], [9.771, 10.24, 9.633], [10.477, 3.934, 11.834], [4.898, 4.13, 8.937], [9.819, 1.61, 11.279], [6.743, 2.852, 5.815], [3.355, 4.049, 6.398], [1.217, 2.278, 14.706], [0.94, 9.397, 7.648], [4.732, 4.597, 5.71], [8.635, 9.6, 5.797], [7.679, 8.484, 9.694], [4.0, 9.62, 21.574], [7.888, 7.768, 19.569], [7.958, 0.985, 19.754], [2.696, 0.708, 19.701], [9.07, 8.026, 17.873], [6.769, 0.874, 23.334], [1.471, 9.618, 21.368], [0.229, 2.62, 22.956], [6.769, 7.876, 23.345], [2.42, 6.412, 17.696], [6.769, 4.369, 23.34], [4.326, 4.374, 23.382], [3.879, 0.78, 18.003], [4.326, 7.868, 23.385], [4.004, 2.622, 21.569], [10.089, 6.534, 16.506], [1.537, 8.729, 12.941], [7.763, 4.415, 19.775], [0.19, 4.416, 18.996], [-0.11, 9.673, 17.539], [5.474, 2.621, 22.963], [9.248, 9.62, 21.577], [3.107, 6.762, 13.842], [4.969, 1.753, 16.538], [6.687, 2.738, 19.288], [4.327, 0.873, 23.385], [6.72, 6.129, 21.385], [5.473, 9.62, 22.966], [5.486, 4.249, 18.686], [2.638, 7.976, 19.761], [1.243, 9.621, 19.207], [0.224, 6.121, 22.959], [1.308, 2.714, 19.16], [6.751, 1.499, 15.799], [4.42, 5.802, 14.893], [2.886, 7.87, 21.854], [5.468, 6.121, 22.966], [2.584, 9.622, 17.577], [7.778, 5.936, 14.847], [8.133, 7.872, 21.867], [0.177, 0.886, 19.477], [6.719, 9.622, 21.381], [6.568, 6.03, 19.117], [4.003, 6.123, 21.566], [9.581, 4.374, 23.387], [8.399, 8.425, 15.867], [1.522, 7.874, 23.332], [5.364, 7.822, 19.61], [9.249, 6.124, 21.573], [1.296, 5.943, 19.374], [6.449, 9.644, 19.304], [0.128, 2.284, 17.379], [2.889, 4.372, 21.851], [7.874, 9.734, 17.958], [7.925, 6.084, 17.463], [1.476, 2.623, 21.368], [7.575, 2.277, 17.516], [1.522, 4.368, 23.325], [3.933, 7.91, 18.202], [2.891, 0.871, 21.851], [8.137, 4.373, 21.866], [9.582, 0.872, 23.385], [9.252, 2.624, 21.573], [0.228, 9.618, 22.958], [8.797, 0.74, 15.925], [8.139, 0.872, 21.863], [1.522, 0.869, 23.322], [2.623, 4.39, 19.748], [9.217, 0.915, 18.03], [1.473, 6.127, 21.372], [9.58, 7.869, 23.389], [6.724, 2.626, 21.379], [6.049, 7.658, 15.247], [0.425, 3.276, 15.957], [1.632, 4.538, 16.108], [1.345, 9.717, 15.146], [5.322, 1.526, 11.998], [5.12, 9.499, 17.656], [5.416, 1.005, 19.285], [4.284, 8.426, 13.99], [6.859, 10.188, 14.819], [7.456, 8.292, 12.312], [9.833, 8.656, 12.051], [0.152, 7.713, 19.119], [1.347, 5.701, 10.637], [3.986, 4.348, 16.821], [1.302, 6.21, 16.319], [7.959, 4.872, 12.714], [9.378, 4.136, 15.691], [9.636, 9.785, 14.028], [5.219, 6.561, 17.406], [3.418, 9.607, 11.996]]}, "run_times": ["melt and quench of 2 cells with the learned potential PET-MAD, 64 runs (164 atoms): 2,437 to 4,564 s each on 4 vCPUs (AMD EPYC, Intel Xeon).", "r²SCAN relaxation, 128 runs (164 atoms): 139 to 1,220 s each on 16 vCPUs (AMD EPYC, Intel Xeon).", "HSE06 single point, 4 runs (164 atoms): 522 to 1,167 s each on 16 vCPUs (AMD EPYC, Intel Xeon)."]}